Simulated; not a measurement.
{"formula": "BaSr2As", "space_group": "R3m", "property": "electric field gradients and quadrupole couplings", "method": {"name": "r²SCAN+rVV10", "program": "dft", "known_error": "In our tests on 74 crystals, none a known magnet or with a U, 83 quadrupole couplings lay typically 10% from the measured ones, but small ones can be far off, and in four salts with nearly degenerate d orbitals Fe's Mössbauer splittings were mostly 1.6 to 3 times too large."}, "notes": ["The gradients are for atoms at rest. Vzz is the tensor's principal value of largest size. A coupling is the size of eQVzz/h, for the isotope's tabulated quadrupole moment Q (Stone, IAEA, INDC(NDS)-0833, 2021). A site's number counts its element's sites in the structure's order.", "The gradients are those of the magnetic state, whose order, uneven filling of the orbitals or slight distortion can give a site a gradient or an asymmetry that the structure's symmetry forbids. Where it makes a site's atoms differ, the largest is given. An NQR line leaves out the hyperfine field of that order, which would split it."], "caution": "Some of these results are doubtful; see the notes after them.", "values": {"sites": {"Ba": {"Vzz_1e21_V_per_m2": 2.02, "asymmetry": 0.0, "isotope": "137Ba", "quadrupole_coupling_size_MHz": 11.5, "highest_NQR_line_MHz": 5.77}, "Sr1": {"Vzz_1e21_V_per_m2": 2.25, "asymmetry": 0.0, "isotope": "87Sr", "quadrupole_coupling_size_MHz": 16.6, "highest_NQR_line_MHz": 2.76}, "Sr2": {"Vzz_1e21_V_per_m2": 1.66, "asymmetry": 0.0, "isotope": "87Sr", "quadrupole_coupling_size_MHz": 12.2, "highest_NQR_line_MHz": 2.04}, "As": {"Vzz_1e21_V_per_m2": 7.31, "asymmetry": 0.0, "Vzz_axis": "along c", "isotope": "75As", "quadrupole_coupling_size_MHz": 55.0, "highest_NQR_line_MHz": 27.5}}}, "structure": {"cell": {"a": 4.582, "c": 32.136}, "sites": [["Ba", "3a", 0, 0, 0], ["Sr", "3a", 0, 0, 0.2197], ["Sr", "3a", 0, 0, 0.4553], ["As", "3a", 0, 0, 0.8381]], "relaxed_in": "r²SCAN+rVV10", "starting_structure": "a calculated one from the Alexandria database"}, "ground_state": {"method": "r²SCAN+rVV10", "program": "dft", "energy_above_hull_meV_per_atom": 77, "magnetic_order": "antiferromagnetic"}, "notes_on_the_results": {"notes": ["By Löwdin's projections, As's p orbital along the axis of Vzz holds 1.35 electrons, and the two across it 1.40 each on average. These counts move charge from anions to cations, so they compare only between sites with like neighbours, and to about 0.03 electron. In our tests an imbalance of under 0.2 electron followed the gradient poorly.", "At Ba, Sr1 and Sr2, a coarser mesh of k-points may change the gradient by up to a quarter, or by 0.04 × 10²¹ V/m² where it is small.", "The remaining notes are on the crystal's structure and ground state.", "DFT often gives a metal weak moments that the real one lacks, so this one's may not be real.", "The ground state's bands, in r²SCAN+rVV10, touch or overlap only slightly, and that functional can close a real gap."]}, "run_times": {"this_property": ["r²SCAN+rVV10 single point with electric field gradients, 2 runs (8 atoms, spin-polarised): 8.4 min (484 k-points) and 17 min (1,323 k-points) on 16 vCPUs (AMD EPYC).", "r²SCAN+rVV10 single point (8 atoms, 675 k-points, spin-polarised): 7.3 min on 16 vCPUs (AMD EPYC).", "Together these used 8.6 vCPU-hours."]}}